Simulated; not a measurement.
{"formula": "BaNi4Bi12", "space_group": "Im-3", "property": "plasma frequency and Fermi velocity", "method": {"name": "r²SCAN+rVV10", "program": "The DFT code and BoltzTraP2 26.3.1", "known_error": "In our tests on 28 metals, its plasma frequencies missed the measured ones by 13% in the median and were mostly too high, most of all in the magnets Fe and FeSn, at 1.7 and 2.6 times the measured."}, "notes": ["BoltzTraP2 interpolated the bands from 4329 irreducible k-points. The sums over the Fermi surface are at 300 K, without spin–orbit coupling. The plasma frequency is Drude's, unscreened. All electrons are taken to have one mean free path λ, which isn't calculated. Correlations that make electrons heavier are left out."], "structure": {"cell": {"a": 9.655}, "sites": [["Ba", "2a", 0, 0, 0], ["Ni", "8c", 0.25, 0.25, 0.25], ["Bi", "24g", 0, 0.1652, 0.3359]], "relaxed_in": "r²SCAN+rVV10", "starting_structure": "a calculated one from the Alexandria database"}, "values": {"plasma_frequency_eV": 3.85, "rms_fermi_velocity_1e5_m_per_s": 4.96, "resistivity_times_mean_free_path_1e-16_ohm_m2": 17.8}, "ground_state": {"method": "r²SCAN+rVV10", "program": "dft", "energy_above_hull_meV_per_atom": 9, "magnetic_order": "none"}, "notes_on_the_results": {"notes": ["On their own k-mesh, these sums have 0.61 states per eV and atom at the Fermi level."]}, "run_times": {"this_property": ["r²SCAN+rVV10 single point with band energies, 18 runs (17 atoms, 5×5×5 k-mesh): from 10 s (bands at 18 k-points) to 2.7 min (bands at 866 k-points) on 16 vCPUs, summing to 20 min.", "BoltzTraP2, band interpolation and Boltzmann transport, 6 runs (17 atoms, 6 bands): from 3 s (18 irreducible k-points) to 30 s (1,471 irreducible k-points) on 4 vCPUs (AMD EPYC), summing to 55 s.", "BoltzTraP2, band interpolation and Boltzmann transport (17 atoms, 6 bands, 4,329 irreducible k-points): 2.7 min on 32 vCPUs (AMD EPYC).", "Together these used 6.9 vCPU-hours."]}}